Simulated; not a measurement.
{"formula": "K2Zn2Si8O19", "space_group": "C2", "property": "Pockels effect", "method": {"name": "r²SCAN perturbation theory for χ⁽²⁾, the Raman tensors, the Born charges and the vibrations at Γ, in a clamped cell at 0 K and at low optical frequency", "program": "The DFT code, with our own scripts for combining those by Veithen, Gonze and Ghosez's formula", "known_error": "In our tests on ten bulk crystals with gaps over 1.5 eV in r²SCAN, a main entry was typically 16% from the measured one and 0.6 to 1.3 times it, but three or four times off against films of AlN and GaN, and other entries were rougher."}, "notes": ["r is in Voigt's notation, with x along a, y along b and z normal to both. Symmetry gives the entries that aren't listed, and all change sign in the inverted crystal.", "Each largest value is over all polarisations of the light and directions of the field. The field's sense, which isn't given, is the one that makes r positive, and its parts' signs follow that.", "A field E changes the refractive index n by −n³rE/2.", "The electrons' and the ions' parts are given for the six largest entries only.", "r²SCAN can make the gap of an oxide of Zn far too narrow and the electrons' response too large, as in our tests it made ZnO's d₃₃ three times what Zu et al. (arXiv:2304.14532) measured.", "The remaining notes are on the crystal's structure and ground state.", "The gap in r²SCAN is typically 20 to 30% too narrow, by our tests."], "values": {"largest_r_pm_per_V": 0.91, "largest_n3r_pm_per_V": 3.54, "largest_n3r_over_the_permittivity_along_the_field_pm_per_V": 0.59, "of_the_largest_r": {"light_polarised": "at θ = 75° from z and φ = 0° from x", "field": "along b", "electrons_part_pm_per_V": 0.08, "ions_part_pm_per_V": 0.83, "clamped_permittivity_along_the_field": 5.98, "vibrations_that_give_most": [{"frequency_cm-1": 67, "part_pm_per_V": 0.44, "kinetic_energy": "57% on O, 20% on Si and 15% on Zn"}]}, "r_pm_per_V": {"r12": -0.87, "r43": -0.36, "r22": 0.34, "r32": -0.24, "r61": -0.23, "r52": -0.18, "r63": -0.01, "r41": 0.0}, "electrons_parts_pm_per_V": {"r12": -0.08, "r43": -0.18, "r22": 0.21, "r32": -0.18, "r61": -0.08, "r52": 0.01}, "ions_parts_pm_per_V": {"r12": -0.79, "r43": -0.18, "r22": 0.13, "r32": -0.07, "r61": -0.16, "r52": -0.18}, "refractive_indices_for_light_polarised": {"at θ = 58° from z and φ = 0° from x": 1.57, "along b": 1.571, "at θ = 32° from z and φ = 180° from x": 1.58}}, "structure": {"cell": {"a": 13.776, "b": 5.075, "c": 12.457, "beta": 107.15}, "sites": [["K", "4c", 0.123, 0, 0.1475], ["Zn", "4c", 0.1997, 0.037, 0.9115], ["Si", "4c", 0.0029, 0.6689, 0.6667], ["Si", "4c", 0.073, 0.5286, 0.9246], ["Si", "4c", 0.1255, 0.18, 0.4263], ["Si", "4c", 0.2051, 0.9453, 0.6601], ["O", "2a", 0, 0.6294, 0], ["O", "4c", 0.0138, 0.6412, 0.7988], ["O", "4c", 0.0345, 0.3933, 0.3963], ["O", "4c", 0.0822, 0.8937, 0.3789], ["O", "4c", 0.0824, 0.2159, 0.9288], ["O", "4c", 0.1075, 0.7524, 0.6447], ["O", "4c", 0.1771, 0.1647, 0.5601], ["O", "4c", 0.1821, 0.6781, 0.9661], ["O", "4c", 0.2061, 0.2558, 0.3603], ["O", "4c", 0.244, 0.072, 0.7816]], "relaxed_in": "r²SCAN", "starting_structure": "a calculated one from the Materials Project"}, "ground_state": {"method": "r²SCAN", "program": "dft", "energy_above_hull_meV_per_atom": 0, "magnetic_order": "none"}, "notes_on_the_results": {"notes": ["The electrons' response keeps r²SCAN's own gap, which is about 4.9 eV on its k-mesh, though a mesh can miss the band edges. The cell is clamped, as above its acoustic resonances, so the part that a piezoelectric strain adds is left out.", "An assumed error of 0.06 eV/Å² in the force constants could change the largest r by about 0.12 pm/V.", "The product n³r is largest for about the same light and field as r.", "The ratio of n³r to the clamped permittivity along the field is largest for about the same light and field as r."]}, "run_times": {"this_property": ["r²SCAN DFPT Raman tensors and χ⁽²⁾ with their ground state (31 atoms, 18 k-points, 50-point k-mesh for the density and further k-points of its own for the field's response): 2.4 min on 16 vCPUs (Intel Xeon).", "r²SCAN DFPT Γ-point phonons, permittivity and Born charges with their ground state (31 atoms, 30 k-points, further k-points of its own for the field's response): 5.5 min on 16 vCPUs (Intel Xeon).", "Together these used 2.1 vCPU-hours."]}}